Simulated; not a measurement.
{"material": "amorphous SiO₂/largely crystalline HfO₂ with an oxide layer of 75% Pm and 25% Pb", "family": "dipole layers between amorphous silica and largely crystalline hafnia", "design": {"dopant": "Pm", "codopant": "Pb", "share": 25}, "added_cations_1e14_per_cm2": {"Pb": 1.81, "Pm": 5.44}, "method": "Learned potentials made this structure. NEP89 quenched the two films, and PET-MAD relaxed them, and then, with every mass set to 25 u, melted the middle of the stack at 5000 K, held it at 3200 K for 4.5 ps, cooled it to 1400 K in 9 ps and then to 100 K, and relaxed it. r²SCAN in our DFT code at 500 eV (PAW, Γ point, dipole correction) then relaxed it for up to 12 steps, towards 0.12 eV/Å. Atoms tagged 0 stayed where the potentials put them, and those tagged 2 moved as one body. The undoped stacks' and crystalline oxides' values were calculated beforehand in our DFT code, with the same PAW files. A threshold shift is the vacuum step of a blank, which is the same stack with a layer of HfO₂, less this stack's. The learned potential is poor for open 4f shells, so it melted La in place of Pm, and only the DFT relaxation tells the two apart. There Pm is trivalent, with its 4f electrons held in the core, so their levels are left out of the gap.", "check_against_measurements": "This method missed its check: for six elements, differences between mean shifts were 0.32 V off, where 0.25 was allowed and predicting no change gives 0.44. That supports a large change's direction, and not its size. The other quantities are unchecked. No measured shift was compared for Pb. No measured shift was compared for Pm.", "limits": "There is no silicon channel, gate metal or fixed charge, and the layer was put at the interface by hand. The potentials have no explicit long-range electrostatics. PET-MAD's energies favour large dipoles more than r²SCAN's do, so it probably exaggerates differences between layers. The slab's free faces can set its gap. The melt's height is fixed by an assumed volume for each oxide, which the added thickness mostly repeats.", "note": "This is one small glass. Its step scatters from glass to glass by 0.6 to 1.2 V, depending on the layer, so only the mean of many is a prediction. A state's shares are as our DFT code divides it among the atoms, and another division would give other shares.", "caution": "Some of these results are doubtful; see the notes after them.", "zero_of_the_shifts": "The blank only adds HfO₂ to HfO₂, which should shift nothing, yet its vacuum step lies 0.26 ± 0.05 V from that of the stack with no layer, for an unknown cause. So the zero of these shifts is unsure by about that much, and those from the blank were mostly more negative than the measured ones.", "threshold_shift_of_all_cells_V": {"mean": -0.621, "standard_error": 0.069, "cells": 128, "mean_from_the_stack_with_no_layer": -0.356}, "r2SCAN": {"vacuum_step_hafnia_less_silica_eV": -1.05, "slab_gap_eV": 3.609, "highest_filled_state_shares": {"O": 0.94, "Si": 0.0, "Hf": 0.03, "Pm": 0.02, "Pb": 0.0}, "lowest_empty_state_shares": {"O": 0.41, "Si": 0.0, "Hf": 0.58, "Pm": 0.0, "Pb": 0.0}, "threshold_shift_V": 0.043, "largest_force_left_eV_per_angstrom": 0.29, "dopants": {"Pb": {"effective_coordination_number": 2.73, "oxygen_bond_angstrom": 2.263, "share_of_its_oxygens_on_Si": 0.8, "share_of_its_oxygens_on_Hf": 0.2}, "Pm": {"effective_coordination_number": 5.65, "oxygen_bond_angstrom": 2.396, "share_of_its_oxygens_on_Si": 0.42, "share_of_its_oxygens_on_Hf": 0.54}}, "Si_O_Si_bridges": 41, "oxygens_on_one_Si": 14, "O_O_bonds": 0}, "structure_from_the_learned_potentials": {"cell_angstrom": [10.5, 10.5, 29.0], "elements": "O Si O Si O O O O O O Si O Si O O O O Si O Si O O O Si O O Si O O O O Si Si Si O O Si O Si O O O O O O O Si Si Si O Si O Si Si O Si O O O O Si O Si Si O O O O O O Si O O Hf O O Hf Hf Hf Hf O Hf O O Hf O Hf Hf Hf Hf O Hf O O O Hf O O Hf Hf O O O O O O O O O O O Hf Hf O O O O O Hf O Hf Hf O Hf Hf O O O Hf O O O O O O O Hf O O O O O O O O O O O Pm O Pm O Pm O Pm Pb O O Pm O Pb O Pm", "tags": "0111001110100100101001000110011000001110001100011101000001111011111110112112122221121222211112211221122221221212112122212112111222211211111212111111111111111111111", "positions_angstrom": [[3.092, 1.121, 7.43], [0.284, 8.254, 11.56], [5.189, 6.578, 9.706], [5.509, 8.111, 10.246], [2.183, 6.984, 5.639], [3.866, 6.94, 7.679], [2.011, 2.158, 9.462], [10.304, 7.334, 10.336], [6.969, 2.576, 11.565], [9.058, 6.115, 8.348], [2.703, 9.663, 10.606], [5.565, 9.463, 7.271], [1.804, 0.98, 8.395], [1.57, 5.732, 12.236], [3.583, 2.873, 5.616], [0.832, 9.074, 6.277], [5.064, 2.583, 13.456], [8.568, 6.41, 6.837], [1.935, 10.065, 9.235], [7.041, 9.083, 7.833], [3.903, 4.361, 7.913], [0.628, 4.958, 9.765], [1.005, 6.893, 7.95], [4.42, 4.039, 6.399], [9.868, 6.897, 5.948], [2.46, 5.055, 15.184], [6.528, 9.604, 12.692], [9.535, 0.22, 5.269], [8.294, 2.97, 7.898], [9.445, 8.421, 15.478], [1.926, 8.521, 11.512], [8.001, 0.454, 5.802], [0.483, 0.132, 6.004], [3.167, 1.306, 5.825], [6.786, 10.088, 5.064], [8.024, 4.979, 6.215], [1.775, 4.849, 10.936], [4.433, 2.378, 10.848], [9.546, 0.216, 12.377], [7.524, 7.674, 7.079], [7.779, 2.079, 5.623], [0.487, 0.898, 7.451], [6.757, 8.774, 9.394], [10.079, 1.718, 16.023], [7.997, 10.326, 7.331], [5.934, 3.531, 6.605], [3.774, 6.914, 6.035], [8.556, 2.998, 11.978], [2.823, 2.108, 10.867], [8.705, 3.468, 13.519], [7.532, 3.424, 6.547], [5.581, 0.367, 12.18], [3.947, 5.738, 8.786], [5.308, 9.598, 5.674], [4.627, 8.132, 5.323], [0.841, 7.464, 6.426], [4.285, 0.281, 5.257], [4.144, 9.023, 10.236], [2.861, 9.395, 15.091], [10.177, 9.708, 11.269], [9.544, 7.17, 14.443], [4.343, 5.45, 5.571], [0.011, 6.298, 9.114], [5.522, 2.013, 12.041], [9.437, 1.672, 11.677], [6.595, 4.324, 15.856], [2.722, 0.576, 11.479], [3.056, 5.38, 10.069], [7.994, 6.764, 14.267], [1.712, 0.873, 5.192], [9.431, 1.581, 17.47], [8.064, 10.065, 12.585], [3.594, 3.11, 21.93], [7.441, 4.587, 17.586], [3.172, 3.152, 18.401], [8.795, 8.356, 23.884], [3.31, 8.236, 16.942], [10.092, 3.105, 23.512], [2.18, 8.357, 22.411], [4.844, 3.105, 23.514], [6.315, 10.105, 22.122], [1.483, 10.195, 19.56], [6.077, 8.284, 11.789], [8.844, 6.604, 21.926], [9.503, 6.082, 19.668], [8.794, 1.358, 23.884], [10.091, 6.604, 23.512], [10.093, 10.104, 23.513], [7.428, 1.355, 22.408], [0.84, 5.907, 16.997], [4.49, 8.069, 19.269], [4.337, 3.419, 19.903], [1.016, 3.941, 17.252], [8.844, 10.104, 21.927], [3.546, 8.358, 23.887], [8.337, 9.65, 19.393], [10.41, 7.73, 13.081], [3.545, 4.862, 23.888], [2.179, 4.858, 22.412], [6.258, 6.771, 19.532], [3.001, 6.322, 17.727], [0.736, 4.856, 23.934], [3.545, 1.358, 23.887], [8.795, 4.857, 23.885], [1.066, 6.607, 22.123], [8.492, 0.21, 17.594], [8.845, 3.106, 21.926], [5.988, 8.354, 23.932], [5.359, 1.511, 16.532], [6.317, 3.105, 22.123], [8.25, 2.656, 17.799], [4.843, 10.104, 23.513], [6.455, 1.459, 18.167], [6.791, 8.562, 20.46], [5.987, 1.355, 23.935], [10.234, 9.447, 19.51], [1.066, 3.106, 22.125], [1.066, 10.107, 22.124], [7.43, 4.855, 22.409], [2.217, 8.453, 20.351], [2.178, 1.357, 22.412], [2.912, 6.588, 19.711], [10.45, 5.927, 15.007], [7.428, 8.356, 22.409], [5.251, 9.911, 20.097], [0.833, 6.615, 18.95], [2.028, 1.496, 20.307], [3.594, 10.107, 21.928], [4.842, 6.605, 23.512], [6.315, 6.605, 22.122], [3.595, 6.608, 21.928], [10.232, 4.273, 19.875], [6.397, 6.337, 17.645], [0.737, 8.356, 23.936], [7.557, 5.245, 19.99], [2.39, 9.867, 17.848], [1.185, 3.19, 19.169], [7.318, 0.81, 20.131], [4.761, 5.431, 19.876], [0.737, 1.355, 23.936], [2.394, 4.655, 20.31], [5.987, 4.854, 23.934], [9.265, 5.552, 17.619], [4.862, 1.327, 19.664], [6.176, 9.433, 14.243], [1.549, 7.643, 16.141], [10.49, 0.329, 13.656], [2.064, 3.345, 11.609], [0.68, 10.042, 15.67], [5.898, 3.445, 18.508], [4.034, 3.716, 16.312], [6.17, 9.854, 18.285], [6.99, 8.193, 16.118], [8.314, 7.668, 18.901], [4.324, 0.598, 14.664], [6.849, 4.854, 13.726], [8.84, 4.198, 10.968], [0.144, 1.478, 18.559], [2.425, 6.916, 13.97], [4.791, 7.678, 15.842], [7.333, 4.227, 9.438], [2.581, 2.142, 15.203], [0.729, 3.306, 14.662]]}, "structure_after_r2SCAN": {"cell_angstrom": [10.5, 10.5, 29.0], "elements": "O Si O Si O O O O O O Si O Si O O O O Si O Si O O O Si O O Si O O O O Si Si Si O O Si O Si O O O O O O O Si Si Si O Si O Si Si O Si O O O O Si O Si Si O O O O O O Si O O Hf O O Hf Hf Hf Hf O Hf O O Hf O Hf Hf Hf Hf O Hf O O O Hf O O Hf Hf O O O O O O O O O O O Hf Hf O O O O O Hf O Hf Hf O Hf Hf O O O Hf O O O O O O O Hf O O O O O O O O O O O Pm O Pm O Pm O Pm Pb O O Pm O Pb O Pm", "tags": "0111001110100100101001000110011000001110001100011101000001111011111110112112122221121222211112211221122221221212112122212112111222211211111212111111111111111111111", "positions_angstrom": [[3.092, 1.121, 7.43], [0.176, 8.304, 11.493], [5.173, 6.596, 9.711], [5.481, 8.131, 10.241], [2.183, 6.984, 5.639], [3.866, 6.94, 7.679], [1.892, 2.168, 9.45], [10.261, 7.342, 10.287], [6.811, 2.665, 11.384], [9.058, 6.115, 8.348], [2.658, 9.681, 10.615], [5.565, 9.463, 7.271], [1.804, 0.98, 8.395], [1.492, 5.858, 12.103], [3.583, 2.873, 5.616], [0.832, 9.074, 6.277], [4.776, 2.602, 13.193], [8.568, 6.41, 6.837], [1.939, 10.072, 9.225], [7.041, 9.083, 7.833], [3.903, 4.361, 7.913], [0.602, 4.937, 9.723], [1.005, 6.893, 7.95], [4.42, 4.039, 6.399], [9.868, 6.897, 5.948], [1.968, 4.965, 15.029], [6.443, 9.674, 12.64], [9.535, 0.22, 5.269], [8.294, 2.97, 7.898], [9.08, 8.409, 15.309], [1.82, 8.589, 11.521], [8.001, 0.454, 5.802], [0.483, 0.132, 6.004], [3.167, 1.306, 5.825], [6.786, 10.088, 5.064], [8.024, 4.979, 6.215], [1.742, 4.882, 10.901], [4.338, 2.372, 10.608], [9.421, 0.3, 12.157], [7.524, 7.674, 7.079], [7.779, 2.079, 5.623], [0.487, 0.898, 7.451], [6.729, 8.791, 9.388], [9.644, 1.352, 15.731], [7.997, 10.326, 7.331], [5.934, 3.531, 6.605], [3.774, 6.914, 6.035], [8.413, 3.001, 11.792], [2.739, 2.148, 10.824], [8.551, 3.327, 13.364], [7.532, 3.424, 6.547], [5.514, 0.403, 12.008], [3.947, 5.738, 8.786], [5.308, 9.598, 5.674], [4.627, 8.132, 5.323], [0.841, 7.464, 6.426], [4.285, 0.281, 5.257], [4.086, 9.001, 10.272], [2.532, 9.335, 14.587], [10.046, 9.729, 11.114], [9.198, 7.195, 14.235], [4.343, 5.45, 5.571], [0.006, 6.293, 9.1], [5.386, 2.042, 11.837], [9.212, 1.678, 11.334], [6.027, 4.232, 15.409], [2.692, 0.612, 11.483], [3.048, 5.368, 10.048], [7.63, 6.842, 14.0], [1.712, 0.873, 5.192], [8.796, 1.353, 17.068], [7.981, 10.136, 12.556], [2.919, 2.996, 21.431], [6.849, 4.451, 17.171], [2.505, 3.114, 17.852], [8.12, 8.242, 23.385], [3.006, 8.187, 16.672], [9.416, 2.991, 23.013], [1.505, 8.244, 21.912], [4.168, 2.992, 23.015], [5.64, 9.992, 21.623], [0.815, 10.073, 19.091], [6.056, 8.313, 11.77], [8.169, 6.491, 21.428], [8.931, 6.025, 19.01], [8.119, 1.244, 23.385], [9.416, 6.491, 23.013], [9.418, 9.991, 23.014], [6.753, 1.242, 21.91], [0.587, 5.736, 16.429], [3.853, 7.976, 18.774], [3.652, 3.288, 19.378], [0.225, 3.731, 16.801], [8.168, 9.991, 21.428], [2.87, 8.245, 23.389], [7.771, 9.518, 19.009], [10.193, 7.844, 12.996], [2.87, 4.748, 23.389], [1.504, 4.745, 21.914], [5.607, 6.64, 19.03], [2.58, 6.266, 17.309], [0.061, 4.742, 23.436], [2.87, 1.245, 23.388], [8.12, 4.743, 23.386], [0.391, 6.494, 21.624], [7.778, 0.042, 17.209], [8.17, 2.992, 21.427], [5.313, 8.241, 23.433], [4.791, 1.422, 16.017], [5.642, 2.991, 21.624], [7.632, 2.488, 17.237], [4.168, 9.991, 23.014], [5.824, 1.311, 17.652], [6.18, 8.435, 19.952], [5.312, 1.242, 23.436], [9.632, 9.137, 19.158], [0.391, 2.992, 21.626], [0.391, 9.994, 21.625], [6.754, 4.742, 21.91], [1.599, 8.348, 19.862], [1.503, 1.243, 21.914], [2.275, 6.462, 19.262], [9.98, 5.864, 14.705], [6.753, 8.242, 21.91], [4.624, 9.844, 19.604], [0.322, 6.447, 18.396], [1.406, 1.383, 19.812], [2.919, 9.993, 21.43], [4.167, 6.491, 23.014], [5.64, 6.491, 21.623], [2.92, 6.495, 21.429], [9.596, 4.234, 19.418], [5.766, 6.203, 17.156], [0.062, 8.242, 23.437], [6.953, 5.175, 19.427], [1.714, 9.768, 17.37], [0.494, 3.079, 18.702], [6.576, 0.636, 19.632], [4.136, 5.296, 19.431], [0.062, 1.241, 23.437], [1.736, 4.518, 19.815], [5.312, 4.741, 23.435], [8.608, 5.434, 17.137], [4.178, 1.22, 19.149], [5.954, 9.545, 14.157], [1.247, 7.599, 15.728], [10.42, 0.589, 13.363], [2.019, 3.388, 11.586], [0.414, 9.872, 15.251], [5.248, 3.306, 18.0], [3.64, 3.503, 15.848], [5.347, 9.736, 17.713], [6.644, 8.077, 15.869], [7.609, 7.665, 18.213], [3.907, 0.54, 14.151], [6.63, 4.834, 13.405], [8.727, 4.287, 10.906], [-0.639, 1.304, 18.309], [2.337, 7.0, 13.824], [4.29, 7.551, 15.368], [7.276, 4.33, 9.335], [2.242, 2.001, 14.806], [0.276, 2.995, 14.496]]}, "notes_on_the_results": {"known_limit": "Where our DFT code holds a lanthanide's 4f shell in the core, it uses pslibrary's PAW files with an added f projector. That projector was set by agreement with VASP, so a repeat in VASP isn't wholly independent. "}, "run_times": ["melt and quench of 2 cells with the learned potential PET-MAD, 64 runs (163 atoms): 2,333 to 4,987 s each on 4 vCPUs (AMD EPYC, Intel Xeon).", "r²SCAN relaxation in our DFT code, 128 runs (163 atoms): 156 to 1,598 s each on 16 vCPUs (AMD EPYC, Intel Xeon).", "HSE06 single point in our DFT code, 4 runs (163 atoms): 1,265 to 1,348 s each on 16 vCPUs (AMD EPYC, Intel Xeon)."]}